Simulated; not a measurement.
{"formula": "KFeNbTe3", "space_group": "P2_1/m", "property": "magnetic ground state among collinear orders", "method": {"name": "r²SCAN+rVV10", "program": "dft", "known_error": "On metals of V to Ni other than oxides and halides in our tests, it told rightly whether a magnet has a net moment or is an antiferromagnet in 82 of 96, made strong magnets' net moments 14% too large on average, and gave moments to 13 of 22 that have no magnetic order. Its competing phases and elements may have used any of our builds. Put on one zero, their energies agreed within 0.13 meV per atom in nine of ten, but about one magnetic run in fifty ended in another state."}, "notes": ["The moments are spins alone, and a site's is that within a sphere whose radius is about 0.4 of its atom's shortest bond.", "A label such as Te2 counts that element's sites, in the structure's order.", "The values with spin–orbit coupling rest on a further run, with no atom moved and the spins started along c. All the others leave it out.", "The polarisation is averaged over about 0.1 eV.", "Moments that are too large can reverse the polarisation's sign, as they do in iron.", "In our tests, without rVV10, r²SCAN made most magnetic metals' net moments too large, a few by over half. A weak moment can be several times too large, and even a large one may not be real.", "r²SCAN puts the magnetic metals Cr, Fe and Co too low in energy beside many of their compounds, so this crystal's energy above the hull may be too high."], "caution": "Some of these results are doubtful; see the notes after them.", "values": {"magnetic_order": "ferrimagnetic", "kind_of_order_is_decided_in_this_method": false, "net_moment_μB_per_formula_unit": 2.0, "magnetisation_T": 0.14, "site_moments_μB": {"Fe": 2.95, "Nb": -0.7, "Te2": 0.03}, "spin_polarisation_at_fermi_level_percent": 48, "with_spin_orbit": {"sizes_of_spin_moments_μB": {"Fe": 2.94, "Nb": 0.69}, "net_spin_moment_μB_per_formula_unit": 2.0}, "without_it_on_the_same_k_points": {"sizes_of_spin_moments_μB": {"Fe": 2.95, "Nb": 0.7}, "net_spin_moment_μB_per_formula_unit": 2.0}, "list_of_orders": [{"order": "parallel spins on Fe with Nb opposed", "energy_meV_per_magnetic_atom": 0}, {"order": "spins opposed in none of the Fe–Fe pairs at 2.76 Å, none at 8.69 Å and all at 8.88 Å", "energy_meV_per_magnetic_atom": 0.1}, {"order": "spins opposed in none of the Fe–Fe pairs at 2.76 Å, all at 8.69 Å and none at 8.88 Å", "energy_meV_per_magnetic_atom": 0.5}, {"order": "spins opposed in none of the Fe–Fe pairs at 2.76 Å, all at 8.69 Å and all at 8.88 Å", "energy_meV_per_magnetic_atom": 0.5}, {"order": "spins opposed in all of the Fe–Fe pairs at 2.76 Å, all at 8.69 Å and all at 8.88 Å (0.5 μB on Nb)", "energy_meV_per_magnetic_atom": 106}]}, "structure": {"cell": {"a": 8.946, "b": 3.898, "c": 10.396, "beta": 113.88}, "sites": [["K", "2e", -0.0041, 0.25, 0.22], ["Fe", "2e", 0.4808, 0.25, 0.9005], ["Nb", "2e", 0.5292, 0.25, 0.3131], ["Te", "2e", 0.2342, 0.25, 0.653], ["Te", "2e", 0.2934, 0.25, 0.0433], ["Te", "2e", 0.6667, 0.25, 0.6208]], "relaxed_in": "r²SCAN+rVV10", "starting_structure": "a calculated one from the Open Quantum Materials Database"}, "ground_state": {"method": "r²SCAN+rVV10", "program": "dft", "energy_above_hull_meV_per_atom": 15}, "notes_on_the_results": {"notes": ["By their coarse meshes of k-points, the list's energies can be several meV off.", "The magnetic order is undecided, since the lowest states are too close to rank with confidence. One of them has opposed spins and no net moment, and the values are for another. Spins are parallel out to 2.76 Å, and opposed in all of the Fe–Nb pairs at 2.93 Å and in none of the Fe–Fe pairs at 3.90 Å.", "This is the lowest state found from 12 collinear starts. The list's distances and energies, per Fe or Nb atom, are from rougher runs with fewer k-points, on the structure relaxed from parallel spins. With the full k-points, and relaxed only where that promised a gain, the best other state whose large spins aren't parallel lies 0.1 meV per Fe or Nb atom higher. The list leaves out further states, from +51 up.", "The minority spin has a gap of 0.16 eV, with the Fermi level within 0.05 eV of its lower edge.", "The ground state's bands, in r²SCAN+rVV10, touch or overlap only slightly, and that functional can close a real gap."]}}